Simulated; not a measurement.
{"formula": "MgZr6In", "space_group": "Pm-3", "property": "plasma frequency and Fermi velocity", "method": {"name": "r²SCAN", "program": "The DFT code and BoltzTraP2 26.3.1", "known_error": "In our tests on 28 metals, its plasma frequencies missed the measured ones by 13% in the median and were mostly too high, most of all in the magnets Fe and FeSn, at 1.7 and 2.6 times the measured."}, "notes": ["BoltzTraP2 interpolated the bands from 3298 irreducible k-points. The sums over the Fermi surface are at 300 K, without spin–orbit coupling. The plasma frequency is Drude's, unscreened. All electrons are taken to have one mean free path λ, which isn't calculated. Correlations that make electrons heavier are left out."], "caution": "The crystal's structure or ground state is in some doubt; see the notes after the results.", "values": {"plasma_frequency_eV": 2.68, "rms_fermi_velocity_1e5_m_per_s": 3.96, "resistivity_times_mean_free_path_1e-16_ohm_m2": 29.2}, "structure": {"cell": {"a": 5.653}, "sites": [["Mg", "1a", 0, 0, 0], ["Zr", "6f", 0.2502, 0, 0.5], ["In", "1b", 0.5, 0.5, 0.5]], "relaxed_in": "r²SCAN", "starting_structure": "a calculated one from the Alexandria database"}, "ground_state": {"method": "r²SCAN", "program": "dft", "energy_above_hull_meV_per_atom": 60, "magnetic_order": "none"}, "notes_on_the_results": {"notes": ["On their own k-mesh, these sums have 0.40 states per eV and atom at the Fermi level.", "The remaining notes are on the crystal's structure and ground state.", "Another structure of this formula, one from Alexandria in space group P4/mmm, lies 36 meV per atom below the crystal."]}, "run_times": {"this_property": ["r²SCAN single point with band energies, 2 runs (8 atoms, 250 k-points): 10 s (bands at 35 k-points) and 12 s (bands at 88 k-points) on 4 vCPUs.", "r²SCAN single point with band energies, 10 runs (8 atoms, 250 k-points): from 8 s (bands at 320 k-points) to 30 s (bands at 1,649 k-points) on 16 vCPUs (AMD EPYC), summing to 2.5 min.", "BoltzTraP2, band interpolation and Boltzmann transport, 5 runs (8 atoms, 9 bands): from 4 s (35 irreducible k-points) to 13 s (1,168 irreducible k-points) on 4 vCPUs, summing to 30 s.", "BoltzTraP2, band interpolation and Boltzmann transport (8 atoms, 9 bands, 3,298 irreducible k-points): 93 s on 32 vCPUs (AMD EPYC).", "Together these used 94 vCPU-minutes."]}}